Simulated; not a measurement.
{"series": "A film of a polar (Pca2₁) fluorite-type crystal (001), 8 cation planes thick, at the polar bulk's lattice, between Ag(111) electrodes", "what_changes": "the film", "about": "These values are gathered from the members' own records, and the series may have further members that aren't given here. A pair of members is compared in the methods that have both. The methods disagree on it if two put it in opposite orders, each by more than any stated margin, and it's otherwise too close to tell if one is within that margin. Signs are counted likewise. A percentage is null where the mean size is within the margin. Agreement between methods doesn't show that they're right.", "quantities": [{"quantity": "the electron barrier at the top electrode, with the polarisation pointing towards it, with HSE06's band edges, in eV", "methods_and_checks": ["Each is a shorted, periodic stack at 0 K, relaxed in r²SCAN+rVV10 in VASP from one domain, with interfaces that the learned potential PET-MAD proposed. The other methods are single points on that structure. The electrodes are strained onto the film, by amounts and in cells that can differ between members. An alloy is one ordered arrangement. A stack with an electrode of pure Fe, Co or Ni has collinear spin, and any other has no spin, even if it's magnetic. A barrier is the distance from the Fermi level to the film's band edge, extrapolated to its outermost cations along the straight line of the electrostatic potential at its middle's atoms, whose slope is the field. In a polar (001) fluorite that line is fitted with a tail from each face, which falls to 31% a plane, so its field is the one that the middle would have without the faces' distortions. The values with HSE06's edges are r²SCAN+rVV10's, moved by HSE06's shift of the edge in the film's bulk, so for one bulk their changes are r²SCAN+rVV10's own. These ideal interfaces miss our marks against measured ones, which are rough, oxidised and full of defects. Our 52 barriers with HSE06's edges are a mean of 0.6 eV (28%) off, counting three that we couldn't calculate as wholly wrong, and their changes between electrodes 0.47 eV (94%), with 71% of signs right. In GaN the Fermi level always came out too near the valence band, by up to 1.2 eV. In our own tests, HSE06 in the whole stack differed from its edges alone by a mean of 0.15 eV, and by up to 0.7 (25%). An electrode twice as thick moved two stacks' barriers by up to 0.07 eV (3%), and Quantum ESPRESSO matched VASP's PBEsol barriers to a mean of 0.01 eV (under 1%). Faces of nearly the same energy can have very different barriers, and the search can miss a lower one. Between HfO₂, Hf₀.₅Zr₀.₅O₂ and ZrO₂ on one electrode, beyond the usual shift between those films, 30% of the barriers differed by over 0.25 eV (14% of their mean), and the worst by 2.5 eV, which can reverse the change on switching. So such a difference may come from the face that was found, and not from the film or electrode."], "members": [{"member": "HfO₂", "note": "Its cell has 79 Å², with an electrode strained by up to 4%.", "HSE06's edges on r²SCAN+rVV10's line-up": 2.89}, {"member": "Hf₀.₅Zr₀.₅O₂", "note": "Its cell has 79 Å², with an electrode strained by up to 5%.", "HSE06's edges on r²SCAN+rVV10's line-up": 2.72}, {"member": "ZrO₂", "note": "Its cell has 80 Å², with an electrode strained by up to 5%. The film is reconstructed at the face that the polarisation points away from, which can move a barrier by several tenths of an eV.", "HSE06's edges on r²SCAN+rVV10's line-up": 2.45}]}, {"quantity": "the electron barrier at the top electrode, with the polarisation pointing towards it, in eV", "methods_and_checks": ["Each is a shorted, periodic stack at 0 K, relaxed in r²SCAN+rVV10 in VASP from one domain, with interfaces that the learned potential PET-MAD proposed. The other methods are single points on that structure. The electrodes are strained onto the film, by amounts and in cells that can differ between members. An alloy is one ordered arrangement. A stack with an electrode of pure Fe, Co or Ni has collinear spin, and any other has no spin, even if it's magnetic. A barrier is the distance from the Fermi level to the film's band edge, extrapolated to its outermost cations along the straight line of the electrostatic potential at its middle's atoms, whose slope is the field. In a polar (001) fluorite that line is fitted with a tail from each face, which falls to 31% a plane, so its field is the one that the middle would have without the faces' distortions. These ideal interfaces miss our marks against measured ones, which are rough, oxidised and full of defects. Our 52 barriers with HSE06's edges are a mean of 0.6 eV (28%) off, counting three that we couldn't calculate as wholly wrong, and their changes between electrodes 0.47 eV (94%), with 71% of signs right. In GaN the Fermi level always came out too near the valence band, by up to 1.2 eV. In our own tests, HSE06 in the whole stack differed from its edges alone by a mean of 0.15 eV, and by up to 0.7 (25%). An electrode twice as thick moved two stacks' barriers by up to 0.07 eV (3%), and Quantum ESPRESSO matched VASP's PBEsol barriers to a mean of 0.01 eV (under 1%). Faces of nearly the same energy can have very different barriers, and the search can miss a lower one. Between HfO₂, Hf₀.₅Zr₀.₅O₂ and ZrO₂ on one electrode, beyond the usual shift between those films, 30% of the barriers differed by over 0.25 eV (14% of their mean), and the worst by 2.5 eV, which can reverse the change on switching. So such a difference may come from the face that was found, and not from the film or electrode."], "members": [{"member": "HfO₂", "note": "Its cell has 79 Å², with an electrode strained by up to 4%.", "r²SCAN+rVV10": 2.46, "PBEsol": 2.19, "LDA": 2.09, "RPBE": 2.3, "TASK": 2.91}, {"member": "Hf₀.₅Zr₀.₅O₂", "note": "Its cell has 79 Å², with an electrode strained by up to 5%.", "r²SCAN+rVV10": 2.29, "PBEsol": 2.03, "LDA": 1.97, "RPBE": 2.07, "TASK": 2.6}, {"member": "ZrO₂", "note": "Its cell has 80 Å², with an electrode strained by up to 5%. The film is reconstructed at the face that the polarisation points away from, which can move a barrier by several tenths of an eV.", "r²SCAN+rVV10": 2.04, "PBEsol": 1.8, "LDA": 1.75, "RPBE": 1.82, "TASK": 2.3}], "agreement": {"margin": 0.05, "all methods": {"on_each_member's_sign": {"agree": 3, "disagree": 0}, "on_each_pair's_order": {"agree": 3, "disagree": 0}}, "PBEsol against r²SCAN+rVV10": {"on_each_member's_sign": {"agree": 3, "disagree": 0}, "on_each_pair's_order": {"agree": 3, "disagree": 0}, "mean_difference": -0.257, "mean_absolute_difference_as_percent_of_the_mean_size": 11.3, "mean_absolute_difference_in_changes_between_members_as_percent_of_their_mean_size": 7.1}, "LDA against r²SCAN+rVV10": {"on_each_member's_sign": {"agree": 3, "disagree": 0}, "on_each_pair's_order": {"agree": 3, "disagree": 0}, "mean_difference": -0.327, "mean_absolute_difference_as_percent_of_the_mean_size": 14.4, "mean_absolute_difference_in_changes_between_members_as_percent_of_their_mean_size": 19.0}, "RPBE against r²SCAN+rVV10": {"on_each_member's_sign": {"agree": 3, "disagree": 0}, "on_each_pair's_order": {"agree": 3, "disagree": 0}, "mean_difference": -0.2, "mean_absolute_difference_as_percent_of_the_mean_size": 8.8, "mean_absolute_difference_in_changes_between_members_as_percent_of_their_mean_size": 14.3}, "TASK against r²SCAN+rVV10": {"on_each_member's_sign": {"agree": 3, "disagree": 0}, "on_each_pair's_order": {"agree": 3, "disagree": 0}, "mean_difference": 0.34, "mean_absolute_difference_as_percent_of_the_mean_size": 15.0, "mean_absolute_difference_in_changes_between_members_as_percent_of_their_mean_size": 45.2}}}, {"quantity": "the electron barrier at the top electrode, with the polarisation pointing away from it, with HSE06's band edges, in eV", "methods_and_checks": ["Each is a shorted, periodic stack at 0 K, relaxed in r²SCAN+rVV10 in VASP from one domain, with interfaces that the learned potential PET-MAD proposed. The other methods are single points on that structure. The electrodes are strained onto the film, by amounts and in cells that can differ between members. An alloy is one ordered arrangement. A stack with an electrode of pure Fe, Co or Ni has collinear spin, and any other has no spin, even if it's magnetic. A barrier is the distance from the Fermi level to the film's band edge, extrapolated to its outermost cations along the straight line of the electrostatic potential at its middle's atoms, whose slope is the field. In a polar (001) fluorite that line is fitted with a tail from each face, which falls to 31% a plane, so its field is the one that the middle would have without the faces' distortions. The values with HSE06's edges are r²SCAN+rVV10's, moved by HSE06's shift of the edge in the film's bulk, so for one bulk their changes are r²SCAN+rVV10's own. These ideal interfaces miss our marks against measured ones, which are rough, oxidised and full of defects. Our 52 barriers with HSE06's edges are a mean of 0.6 eV (28%) off, counting three that we couldn't calculate as wholly wrong, and their changes between electrodes 0.47 eV (94%), with 71% of signs right. In GaN the Fermi level always came out too near the valence band, by up to 1.2 eV. In our own tests, HSE06 in the whole stack differed from its edges alone by a mean of 0.15 eV, and by up to 0.7 (25%). An electrode twice as thick moved two stacks' barriers by up to 0.07 eV (3%), and Quantum ESPRESSO matched VASP's PBEsol barriers to a mean of 0.01 eV (under 1%). Faces of nearly the same energy can have very different barriers, and the search can miss a lower one. Between HfO₂, Hf₀.₅Zr₀.₅O₂ and ZrO₂ on one electrode, beyond the usual shift between those films, 30% of the barriers differed by over 0.25 eV (14% of their mean), and the worst by 2.5 eV, which can reverse the change on switching. So such a difference may come from the face that was found, and not from the film or electrode."], "members": [{"member": "HfO₂", "note": "Its cell has 79 Å², with an electrode strained by up to 4%.", "HSE06's edges on r²SCAN+rVV10's line-up": 2.92}, {"member": "Hf₀.₅Zr₀.₅O₂", "note": "Its cell has 79 Å², with an electrode strained by up to 5%.", "HSE06's edges on r²SCAN+rVV10's line-up": 2.14}, {"member": "ZrO₂", "note": "Its cell has 80 Å², with an electrode strained by up to 5%. The film is reconstructed at the face that the polarisation points away from, which can move a barrier by several tenths of an eV.", "HSE06's edges on r²SCAN+rVV10's line-up": 2.43}]}, {"quantity": "the electron barrier at the top electrode, with the polarisation pointing away from it, in eV", "methods_and_checks": ["Each is a shorted, periodic stack at 0 K, relaxed in r²SCAN+rVV10 in VASP from one domain, with interfaces that the learned potential PET-MAD proposed. The other methods are single points on that structure. The electrodes are strained onto the film, by amounts and in cells that can differ between members. An alloy is one ordered arrangement. A stack with an electrode of pure Fe, Co or Ni has collinear spin, and any other has no spin, even if it's magnetic. A barrier is the distance from the Fermi level to the film's band edge, extrapolated to its outermost cations along the straight line of the electrostatic potential at its middle's atoms, whose slope is the field. In a polar (001) fluorite that line is fitted with a tail from each face, which falls to 31% a plane, so its field is the one that the middle would have without the faces' distortions. These ideal interfaces miss our marks against measured ones, which are rough, oxidised and full of defects. Our 52 barriers with HSE06's edges are a mean of 0.6 eV (28%) off, counting three that we couldn't calculate as wholly wrong, and their changes between electrodes 0.47 eV (94%), with 71% of signs right. In GaN the Fermi level always came out too near the valence band, by up to 1.2 eV. In our own tests, HSE06 in the whole stack differed from its edges alone by a mean of 0.15 eV, and by up to 0.7 (25%). An electrode twice as thick moved two stacks' barriers by up to 0.07 eV (3%), and Quantum ESPRESSO matched VASP's PBEsol barriers to a mean of 0.01 eV (under 1%). Faces of nearly the same energy can have very different barriers, and the search can miss a lower one. Between HfO₂, Hf₀.₅Zr₀.₅O₂ and ZrO₂ on one electrode, beyond the usual shift between those films, 30% of the barriers differed by over 0.25 eV (14% of their mean), and the worst by 2.5 eV, which can reverse the change on switching. So such a difference may come from the face that was found, and not from the film or electrode."], "members": [{"member": "HfO₂", "note": "Its cell has 79 Å², with an electrode strained by up to 4%.", "r²SCAN+rVV10": 2.49, "PBEsol": 2.25, "LDA": 2.17, "RPBE": 2.34, "TASK": 2.95}, {"member": "Hf₀.₅Zr₀.₅O₂", "note": "Its cell has 79 Å², with an electrode strained by up to 5%.", "r²SCAN+rVV10": 1.72, "PBEsol": 1.53, "LDA": 1.49, "RPBE": 1.56, "TASK": 1.98}, {"member": "ZrO₂", "note": "Its cell has 80 Å², with an electrode strained by up to 5%. The film is reconstructed at the face that the polarisation points away from, which can move a barrier by several tenths of an eV.", "r²SCAN+rVV10": 2.02, "PBEsol": 1.85, "LDA": 1.82, "RPBE": 1.86, "TASK": 2.26}], "agreement": {"margin": 0.05, "all methods": {"on_each_member's_sign": {"agree": 3, "disagree": 0}, "on_each_pair's_order": {"agree": 3, "disagree": 0}}, "PBEsol against r²SCAN+rVV10": {"on_each_member's_sign": {"agree": 3, "disagree": 0}, "on_each_pair's_order": {"agree": 3, "disagree": 0}, "mean_difference": -0.2, "mean_absolute_difference_as_percent_of_the_mean_size": 9.6, "mean_absolute_difference_in_changes_between_members_as_percent_of_their_mean_size": 9.1}, "LDA against r²SCAN+rVV10": {"on_each_member's_sign": {"agree": 3, "disagree": 0}, "on_each_pair's_order": {"agree": 3, "disagree": 0}, "mean_difference": -0.25, "mean_absolute_difference_as_percent_of_the_mean_size": 12.0, "mean_absolute_difference_in_changes_between_members_as_percent_of_their_mean_size": 15.6}, "RPBE against r²SCAN+rVV10": {"on_each_member's_sign": {"agree": 3, "disagree": 0}, "on_each_pair's_order": {"agree": 3, "disagree": 0}, "mean_difference": -0.157, "mean_absolute_difference_as_percent_of_the_mean_size": 7.5, "mean_absolute_difference_in_changes_between_members_as_percent_of_their_mean_size": 1.3}, "TASK against r²SCAN+rVV10": {"on_each_member's_sign": {"agree": 3, "disagree": 0}, "on_each_pair's_order": {"agree": 3, "disagree": 0}, "mean_difference": 0.32, "mean_absolute_difference_as_percent_of_the_mean_size": 15.4, "mean_absolute_difference_in_changes_between_members_as_percent_of_their_mean_size": 28.6}}}, {"quantity": "the upward polarisation in the film's middle, as a share of the bulk's at the same strain, after relaxing from the upward state", "methods_and_checks": ["Each is a shorted, periodic stack at 0 K, relaxed in r²SCAN+rVV10 in VASP from one domain, with interfaces that the learned potential PET-MAD proposed. The other methods are single points on that structure. The electrodes are strained onto the film, by amounts and in cells that can differ between members. An alloy is one ordered arrangement. A stack with an electrode of pure Fe, Co or Ni has collinear spin, and any other has no spin, even if it's magnetic. The barriers' changes on switching also miss our mark. Eight are a mean of 0.7 eV (130%) from measured ones, which is worse than guessing no change. SrRuO₃'s screening length on BaTiO₃ is 2.1 and 3.4 times two measured ones. An electrode twice as thick moved two stacks' changes by 0.05 eV (14 and 10%). Faces of nearly the same energy can have very different barriers, and the search can miss a lower one. Between HfO₂, Hf₀.₅Zr₀.₅O₂ and ZrO₂ on one electrode, beyond the usual shift between those films, 30% of the barriers differed by over 0.25 eV (14% of their mean), and the worst by 2.5 eV, which can reverse the change on switching. So such a difference may come from the face that was found, and not from the film or electrode."], "members": [{"member": "HfO₂", "note": "Its cell has 79 Å², with an electrode strained by up to 4%.", "r²SCAN+rVV10": 0.99}, {"member": "Hf₀.₅Zr₀.₅O₂", "note": "Its cell has 79 Å², with an electrode strained by up to 5%.", "r²SCAN+rVV10": 1.1}, {"member": "ZrO₂", "note": "Its cell has 80 Å², with an electrode strained by up to 5%. The film is reconstructed at the face that the polarisation points away from, which can move a barrier by several tenths of an eV.", "r²SCAN+rVV10": 1.0}]}, {"quantity": "the top electrode's electron barrier with the polarisation pointing away from it, less that with it pointing towards it, in eV", "methods_and_checks": ["Each is a shorted, periodic stack at 0 K, relaxed in r²SCAN+rVV10 in VASP from one domain, with interfaces that the learned potential PET-MAD proposed. The other methods are single points on that structure. The electrodes are strained onto the film, by amounts and in cells that can differ between members. An alloy is one ordered arrangement. A stack with an electrode of pure Fe, Co or Ni has collinear spin, and any other has no spin, even if it's magnetic. A barrier is the distance from the Fermi level to the film's band edge, extrapolated to its outermost cations along the straight line of the electrostatic potential at its middle's atoms, whose slope is the field. In a polar (001) fluorite that line is fitted with a tail from each face, which falls to 31% a plane, so its field is the one that the middle would have without the faces' distortions. A cubic electrode on a perovskite starts from one registry in both polarities, and otherwise each polarity has its own lowest interfaces. A change in their bonding can outweigh the imperfect screening, and reverse the sign. The barriers' changes on switching also miss our mark. Eight are a mean of 0.7 eV (130%) from measured ones, which is worse than guessing no change. SrRuO₃'s screening length on BaTiO₃ is 2.1 and 3.4 times two measured ones. An electrode twice as thick moved two stacks' changes by 0.05 eV (14 and 10%). Faces of nearly the same energy can have very different barriers, and the search can miss a lower one. Between HfO₂, Hf₀.₅Zr₀.₅O₂ and ZrO₂ on one electrode, beyond the usual shift between those films, 30% of the barriers differed by over 0.25 eV (14% of their mean), and the worst by 2.5 eV, which can reverse the change on switching. So such a difference may come from the face that was found, and not from the film or electrode."], "members": [{"member": "HfO₂", "note": "Its cell has 79 Å², with an electrode strained by up to 4%.", "r²SCAN+rVV10": 0.03, "PBEsol": 0.06, "LDA": 0.07, "RPBE": 0.04, "TASK": 0.05}, {"member": "Hf₀.₅Zr₀.₅O₂", "note": "Its cell has 79 Å², with an electrode strained by up to 5%.", "r²SCAN+rVV10": -0.58, "PBEsol": -0.5, "LDA": -0.48, "RPBE": -0.51, "TASK": -0.62}, {"member": "ZrO₂", "note": "Its cell has 80 Å², with an electrode strained by up to 5%. The film is reconstructed at the face that the polarisation points away from, which can move a barrier by several tenths of an eV.", "r²SCAN+rVV10": -0.02, "PBEsol": 0.05, "LDA": 0.07, "RPBE": 0.04, "TASK": -0.04}], "agreement": {"margin": 0.05, "all methods": {"on_each_member's_sign": {"agree": 1, "disagree": 0, "too_close_to_tell": 2}, "on_each_pair's_order": {"agree": 2, "disagree": 0, "too_close_to_tell": 1}}, "PBEsol against r²SCAN+rVV10": {"on_each_member's_sign": {"agree": 1, "disagree": 0, "too_close_to_tell": 2}, "on_each_pair's_order": {"agree": 2, "disagree": 0, "too_close_to_tell": 1}, "mean_difference": 0.06, "mean_absolute_difference_as_percent_of_the_mean_size": 28.6, "mean_absolute_difference_in_changes_between_members_as_percent_of_their_mean_size": 8.2}, "LDA against r²SCAN+rVV10": {"on_each_member's_sign": {"agree": 1, "disagree": 0, "too_close_to_tell": 2}, "on_each_pair's_order": {"agree": 2, "disagree": 0, "too_close_to_tell": 1}, "mean_difference": 0.0767, "mean_absolute_difference_as_percent_of_the_mean_size": 36.5, "mean_absolute_difference_in_changes_between_members_as_percent_of_their_mean_size": 9.8}, "RPBE against r²SCAN+rVV10": {"on_each_member's_sign": {"agree": 1, "disagree": 0, "too_close_to_tell": 2}, "on_each_pair's_order": {"agree": 2, "disagree": 0, "too_close_to_tell": 1}, "mean_difference": 0.0467, "mean_absolute_difference_as_percent_of_the_mean_size": 22.2, "mean_absolute_difference_in_changes_between_members_as_percent_of_their_mean_size": 9.8}, "TASK against r²SCAN+rVV10": {"on_each_member's_sign": {"agree": 1, "disagree": 0, "too_close_to_tell": 2}, "on_each_pair's_order": {"agree": 2, "disagree": 0, "too_close_to_tell": 1}, "mean_difference": -0.0133, "mean_absolute_difference_as_percent_of_the_mean_size": 12.7, "mean_absolute_difference_in_changes_between_members_as_percent_of_their_mean_size": 9.8}}}, {"quantity": "the top electrode's effective screening length, in Å", "methods_and_checks": ["Each is a shorted, periodic stack at 0 K, relaxed in r²SCAN+rVV10 in VASP from one domain, with interfaces that the learned potential PET-MAD proposed. The other methods are single points on that structure. The electrodes are strained onto the film, by amounts and in cells that can differ between members. An alloy is one ordered arrangement. A stack with an electrode of pure Fe, Co or Ni has collinear spin, and any other has no spin, even if it's magnetic. A barrier is the distance from the Fermi level to the film's band edge, extrapolated to its outermost cations along the straight line of the electrostatic potential at its middle's atoms, whose slope is the field. In a polar (001) fluorite that line is fitted with a tail from each face, which falls to 31% a plane, so its field is the one that the middle would have without the faces' distortions. The effective screening length is ε₀ times the barrier's change on switching, over the displacement field's. A cubic electrode on a perovskite starts from one registry in both polarities, and otherwise each polarity has its own lowest interfaces. A change in their bonding can outweigh the imperfect screening, and reverse the sign. The barriers' changes on switching also miss our mark. Eight are a mean of 0.7 eV (130%) from measured ones, which is worse than guessing no change. SrRuO₃'s screening length on BaTiO₃ is 2.1 and 3.4 times two measured ones. An electrode twice as thick moved two stacks' changes by 0.05 eV (14 and 10%). Faces of nearly the same energy can have very different barriers, and the search can miss a lower one. Between HfO₂, Hf₀.₅Zr₀.₅O₂ and ZrO₂ on one electrode, beyond the usual shift between those films, 30% of the barriers differed by over 0.25 eV (14% of their mean), and the worst by 2.5 eV, which can reverse the change on switching. So such a difference may come from the face that was found, and not from the film or electrode."], "members": [{"member": "HfO₂", "note": "Its cell has 79 Å², with an electrode strained by up to 4%.", "r²SCAN+rVV10": 0.002}, {"member": "Hf₀.₅Zr₀.₅O₂", "note": "Its cell has 79 Å², with an electrode strained by up to 5%.", "r²SCAN+rVV10": -0.042}, {"member": "ZrO₂", "note": "Its cell has 80 Å², with an electrode strained by up to 5%. The film is reconstructed at the face that the polarisation points away from, which can move a barrier by several tenths of an eV.", "r²SCAN+rVV10": -0.002}]}, {"quantity": "the field along the polarisation, in MV/cm", "methods_and_checks": ["Each is a shorted, periodic stack at 0 K, relaxed in r²SCAN+rVV10 in VASP from one domain, with interfaces that the learned potential PET-MAD proposed. The other methods are single points on that structure. The electrodes are strained onto the film, by amounts and in cells that can differ between members. An alloy is one ordered arrangement. A stack with an electrode of pure Fe, Co or Ni has collinear spin, and any other has no spin, even if it's magnetic. A barrier is the distance from the Fermi level to the film's band edge, extrapolated to its outermost cations along the straight line of the electrostatic potential at its middle's atoms, whose slope is the field. In a polar (001) fluorite that line is fitted with a tail from each face, which falls to 31% a plane, so its field is the one that the middle would have without the faces' distortions. A cubic electrode on a perovskite starts from one registry in both polarities, and otherwise each polarity has its own lowest interfaces. A change in their bonding can outweigh the imperfect screening, and reverse the sign. The barriers' changes on switching also miss our mark. Eight are a mean of 0.7 eV (130%) from measured ones, which is worse than guessing no change. SrRuO₃'s screening length on BaTiO₃ is 2.1 and 3.4 times two measured ones. An electrode twice as thick moved two stacks' changes by 0.05 eV (14 and 10%). Faces of nearly the same energy can have very different barriers, and the search can miss a lower one. Between HfO₂, Hf₀.₅Zr₀.₅O₂ and ZrO₂ on one electrode, beyond the usual shift between those films, 30% of the barriers differed by over 0.25 eV (14% of their mean), and the worst by 2.5 eV, which can reverse the change on switching. So such a difference may come from the face that was found, and not from the film or electrode."], "members": [{"member": "HfO₂", "note": "Its cell has 79 Å², with an electrode strained by up to 4%.", "r²SCAN+rVV10": -0.15, "PBEsol": -0.36, "LDA": -0.41, "RPBE": -0.24, "TASK": -0.28}, {"member": "Hf₀.₅Zr₀.₅O₂", "note": "Its cell has 79 Å², with an electrode strained by up to 5%.", "r²SCAN+rVV10": 3.32, "PBEsol": 2.86, "LDA": 2.75, "RPBE": 2.95, "TASK": 3.56}, {"member": "ZrO₂", "note": "Its cell has 80 Å², with an electrode strained by up to 5%. The film is reconstructed at the face that the polarisation points away from, which can move a barrier by several tenths of an eV.", "r²SCAN+rVV10": 0.1, "PBEsol": -0.3, "LDA": -0.4, "RPBE": -0.21, "TASK": 0.23}], "agreement": {"margin": 0.3, "all methods": {"on_each_member's_sign": {"agree": 1, "disagree": 0, "too_close_to_tell": 2}, "on_each_pair's_order": {"agree": 2, "disagree": 0, "too_close_to_tell": 1}}, "PBEsol against r²SCAN+rVV10": {"on_each_member's_sign": {"agree": 1, "disagree": 0, "too_close_to_tell": 2}, "on_each_pair's_order": {"agree": 2, "disagree": 0, "too_close_to_tell": 1}, "mean_difference": -0.357, "mean_absolute_difference_as_percent_of_the_mean_size": 30.0, "mean_absolute_difference_in_changes_between_members_as_percent_of_their_mean_size": 7.2}, "LDA against r²SCAN+rVV10": {"on_each_member's_sign": {"agree": 1, "disagree": 0, "too_close_to_tell": 2}, "on_each_pair's_order": {"agree": 2, "disagree": 0, "too_close_to_tell": 1}, "mean_difference": -0.443, "mean_absolute_difference_as_percent_of_the_mean_size": 37.3, "mean_absolute_difference_in_changes_between_members_as_percent_of_their_mean_size": 8.9}, "RPBE against r²SCAN+rVV10": {"on_each_member's_sign": {"agree": 1, "disagree": 0, "too_close_to_tell": 2}, "on_each_pair's_order": {"agree": 2, "disagree": 0, "too_close_to_tell": 1}, "mean_difference": -0.257, "mean_absolute_difference_as_percent_of_the_mean_size": 21.6, "mean_absolute_difference_in_changes_between_members_as_percent_of_their_mean_size": 8.1}, "TASK against r²SCAN+rVV10": {"on_each_member's_sign": {"agree": 1, "disagree": 0, "too_close_to_tell": 2}, "on_each_pair's_order": {"agree": 2, "disagree": 0, "too_close_to_tell": 1}, "mean_difference": 0.08, "mean_absolute_difference_as_percent_of_the_mean_size": 14.0, "mean_absolute_difference_in_changes_between_members_as_percent_of_their_mean_size": 10.7}}}]}